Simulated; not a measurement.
{"formula": "K2Mg2(SO4)3", "space_group": "P2_13", "property": "electric field gradients and quadrupole couplings", "method": {"name": "r²SCAN", "program": "dft", "known_error": "In our tests on 74 crystals, 83 quadrupole couplings of various elements lay typically 10% from the measured ones, and within 25% four times in five, though small ones can be far off."}, "notes": ["The gradients are for atoms at rest. Vzz is the tensor's principal value of largest size. A coupling is the size of eQVzz/h, for the isotope's tabulated quadrupole moment Q (Stone, IAEA, INDC(NDS)-0833, 2021). A site's number counts its element's sites in the structure's order.", "The remaining notes are on the crystal's structure and ground state.", "The gap in r²SCAN is typically 20 to 30% too narrow, by our tests."], "caution": "Some of these results are doubtful; see the notes after them.", "values": {"sites": {"K1": {"Vzz_1e21_V_per_m2": 0.126, "asymmetry": 0.0, "isotope": "39K", "quadrupole_coupling_size_MHz": 0.184, "highest_NQR_line_MHz": 0.092}, "K2": {"Vzz_1e21_V_per_m2": 1.65, "asymmetry": 0.0, "isotope": "39K", "quadrupole_coupling_size_MHz": 2.4, "highest_NQR_line_MHz": 1.2}, "Mg1": {"Vzz_1e21_V_per_m2": -0.163, "asymmetry": 0.0, "Vzz_axis": "along ⟨111⟩", "isotope": "25Mg", "quadrupole_coupling_size_MHz": 0.785, "highest_NQR_line_MHz": 0.235}, "Mg2": {"Vzz_1e21_V_per_m2": 0.094, "asymmetry": 0.0, "Vzz_axis": "along ⟨111⟩", "isotope": "25Mg", "quadrupole_coupling_size_MHz": 0.453, "highest_NQR_line_MHz": 0.136}, "S": {"Vzz_1e21_V_per_m2": 0.65, "asymmetry": 0.94, "isotope": "33S", "quadrupole_coupling_size_MHz": 1.09, "highest_NQR_line_MHz": 0.619}, "O1": {"Vzz_1e21_V_per_m2": 13.9, "asymmetry": 0.07, "isotope": "17O", "quadrupole_coupling_size_MHz": 8.57, "highest_NQR_line_MHz": 2.57}, "O2": {"Vzz_1e21_V_per_m2": 13.7, "asymmetry": 0.07, "isotope": "17O", "quadrupole_coupling_size_MHz": 8.46, "highest_NQR_line_MHz": 2.54}, "O3": {"Vzz_1e21_V_per_m2": 14.0, "asymmetry": 0.04, "isotope": "17O", "quadrupole_coupling_size_MHz": 8.67, "highest_NQR_line_MHz": 2.6}, "O4": {"Vzz_1e21_V_per_m2": 13.6, "asymmetry": 0.09, "isotope": "17O", "quadrupole_coupling_size_MHz": 8.41, "highest_NQR_line_MHz": 2.52}}}, "structure": {"cell": {"a": 9.926}, "sites": [["K", "4a", 0.0671, 0.0671, 0.0671], ["K", "4a", 0.2985, 0.2985, 0.2985], ["Mg", "4a", 0.5851, 0.5851, 0.5851], ["Mg", "4a", 0.8486, 0.8486, 0.8486], ["S", "12b", 0.0342, 0.7312, 0.1264], ["O", "12b", -0.0011, 0.0893, 0.3489], ["O", "12b", 0.013, 0.8068, 0.2529], ["O", "12b", 0.0242, 0.9443, 0.7909], ["O", "12b", 0.08, 0.1753, 0.7445]], "relaxed_in": "r²SCAN", "starting_structure": "a measured one from the Crystallography Open Database"}, "ground_state": {"method": "r²SCAN", "program": "dft", "energy_above_hull_meV_per_atom": 0, "magnetic_order": "none"}, "notes_on_the_results": {"notes": ["Where the asymmetry is near 1, Vzz's sign and axis say little."]}, "run_times": {"this_property": ["r²SCAN single point with electric field gradients (76 atoms, 54 k-points): 17 s on 16 vCPUs (AMD EPYC)."]}}